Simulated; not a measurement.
{"formula": "BaSrTa2O7", "space_group": "Immm", "property": "elastic stiffness", "method": {"name": "r²SCAN, from the stresses under strains of about 1% with the atoms relaxed, at 0 K", "program": "dft", "known_error": "In our tests of r²SCAN on semiconductors and insulators without moments, the bulk modulus was typically 6% from the measured one (167 crystals), and the shear modulus 4%, mostly too high (57)."}, "notes": ["The constants are the independent ones, in Voigt's notation, with x along a and y in the plane of a and b.", "The first three moduli are a polycrystal's, as Hill's means of Reuss's and Voigt's bounds, and they give the sound speeds and the Debye temperature. The hydrostatic bulk modulus is a single crystal's, in the limit of zero pressure. The minimum conductivity is Cahill's estimate of what vibrations alone would carry in the same solid fully disordered, at high temperature, and isn't the crystal's.", "An elastically stable crystal can still have unstable vibrations.", "The values leave out spin–orbit coupling.", "The remaining notes are on the crystal's structure and ground state.", "The gap in r²SCAN is typically 20 to 30% too narrow, by our tests."], "values": {"bulk_modulus_GPa": 132, "shear_modulus_GPa": 75.9, "young_modulus_GPa": 191, "poisson_ratio": 0.26, "elastically_stable": true, "elastic_constants_GPa": {"C11": 337, "C12": 77.1, "C13": 77.8, "C22": 347, "C23": 61.3, "C33": 154, "C44": 71.4, "C55": 45.4, "C66": 83.3}, "density_g_per_cm3": 7.31, "hydrostatic_bulk_modulus_GPa": 122, "bulk_modulus_bounds_GPa": [122, 141], "shear_modulus_bounds_GPa": [70.2, 81.5], "universal_anisotropy_index": 0.96, "bulk_over_shear_modulus": 1.73, "young_moduli_along_x_y_z_GPa": [291, 316, 130], "linear_compressibilities_along_x_y_z_per_TPa": [1.4, 1.66, 5.13], "longitudinal_sound_speed_km_per_s": 5.64, "transverse_sound_speed_km_per_s": 3.22, "mean_sound_speed_km_per_s": 3.58, "debye_temperature_K": 438, "minimum_lattice_thermal_conductivity_W_per_m_K": 1.1}, "structure": {"cell": {"a": 3.993, "b": 7.838, "c": 20.294}, "sites": [["Ba", "4i", 0, 0, 0.2378], ["Sr", "2a", 0, 0, 0], ["Sr", "2d", 0.5, 0, 0.5], ["Ta", "8l", 0, 0.2519, 0.3972], ["O", "4h", 0, 0.2129, 0.5], ["O", "4i", 0, 0, 0.3877], ["O", "4j", 0.5, 0, 0.0795], ["O", "8l", 0, 0.2464, 0.0924], ["O", "8l", 0, 0.2964, 0.3072]], "relaxed_in": "r²SCAN", "starting_structure": "a measured one from the Crystallography Open Database"}, "ground_state": {"method": "r²SCAN", "program": "dft", "energy_above_hull_meV_per_atom": 0, "magnetic_order": "none"}, "run_times": {"this_property": ["r²SCAN relaxation in a fixed cell for the elastic constants, 7 runs (22 atoms, 60 k-points): from 10 s (3 steps) to 22 s (6 steps) on 16 vCPUs (AMD EPYC), summing to 2.1 min."]}}